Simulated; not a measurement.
{"formula": "CsZn2(BO3)Cl2", "space_group": "R32", "property": "band gap under pressure", "method": {"name": "r²SCAN, from cells of slightly less and more volume with the shape and atoms relaxed, at 0 K", "program": "dft", "known_error": "In our tests of r²SCAN on nine mostly stiff crystals without moments, the gap's dE/d ln V was on average 1.0 eV from the measured one and its dE/dP 7 meV per GPa, though a soft crystal's error per GPa can be many times that."}, "notes": ["The remaining notes are on the crystal's structure and ground state.", "The gap in r²SCAN is typically 20 to 30% too narrow, by our tests."], "structure": {"cell": {"a": 4.992, "c": 28.923}, "sites": [["Cs", "3a", 0, 0, 0], ["Zn", "6c", 0, 0, 0.1905], ["B", "3b", 0, 0, 0.5], ["O", "9e", 0.2755, 0, 0.5], ["Cl", "6c", 0, 0, 0.2687]], "relaxed_in": "r²SCAN", "starting_structure": "a calculated one from the Open Quantum Materials Database"}, "values": {"gap_slope_with_pressure_meV_per_GPa": 72.0, "gap_slope_with_log_volume_eV": -2.22, "least_direct_gap_slope_with_log_volume_eV": -1.86, "hydrostatic_bulk_modulus_GPa": 30.9}, "ground_state": {"method": "r²SCAN", "program": "dft", "energy_above_hull_meV_per_atom": 11, "band_gap_eV": 4.4, "magnetic_order": "none"}, "notes_on_the_results": {"notes": ["With 2% less and more volume (steps of 0.02 in ln V), and the shape and atoms relaxed, the pressure changes by +0.64 and −0.60 GPa, which is a bulk modulus of 30.9 GPa. Each 1% of volume changes a by 0.10% and c by 0.80%.", "The r²SCAN gap changes by +43 meV when squeezed and by −46 meV when stretched, so dE/d ln V is −2.22 eV and dE/dP is 72.0 meV per GPa.", "The least direct gap changes by +35 meV when squeezed and by −39 meV when stretched, so its dE/d ln V is −1.86 eV and its dE/dP is 60.2 meV per GPa."]}, "run_times": {"this_property": ["r²SCAN relaxation in a fixed cell, 5 runs (9 atoms, 242 k-points): from 8 s (2 steps) to 16 s (3 steps) on 16 vCPUs (AMD EPYC), summing to 58 s.", "r²SCAN single point with band energies, 3 runs (9 atoms, 49 k-points, bands at 27 k-points): 13 s each on 4 vCPUs (AMD EPYC), summing to 39 s.", "Together these used 18 vCPU-minutes."]}}